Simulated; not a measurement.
{"material": "amorphous Si₆₂Zr₂₃B₁₅ oxide", "family": "silicate glasses and oxynitrides", "design": {"base": "Si", "second": "Zr", "second_percent": 23, "third": "B", "third_percent": 15, "fourth": null, "fourth_percent": 0, "nitrogen": 0}, "nominal_atomic_percent": {"B": 5.13, "O": 65.81, "Si": 21.2, "Zr": 7.86}, "method": "One cell of this glass, which learned potentials quenched from the melt and DFT then relaxed. One cell's values scatter about the glass's. Springs kept the hot anions from pairing. So fast a quench leaves more disorder than a real glass has, and the composition may really crystallise or unmix. VASP then calculated the cells in r²SCAN+rVV10 at one k-point, without spin. A cell counts as relaxed if no force is over 0.15 eV/Å. A learned potential proposes how the ions follow a strain or a field, and directions in which it slides are pinned. That can leave one cell's modulus a fifth too high. The moduli are Voigt's averages, an upper bound. Neighbours are counted within 1.32 times the cation's usual distance to its three nearest anions, and their means are over the cations. The mean bond length averages each kind of bond's median. The formation energy is from the elements' crystals and molecules, whose runs had their own cutoff and k-meshes, with no correction. The electrons' responses are plain r²SCAN's. The spectrum is of independent electrons on a finer mesh, with the empty bands raised by HSE06's shift. Tauc's line is fitted where α is 30,000 to 200,000 per cm, and no gap is given where it ends well below the cells' lowest transitions. The index is at 633 nm, from ε∞ in a finite field, with that spectrum's dispersion.", "check_against_measurements": {"summary": "Against measurements on dense films and bulk glasses of oxides and oxynitrides, this method's mean error, and its root-mean-square error in a change, were: density 1% low and 5% (45 cases); Young's modulus 18% low and 21% (29 cases); index 1% high and 3% (34 cases); dielectric constant κ 3% low and 37% (76 cases); Tauc gap 13% low and 23% (31 cases, and 1 with no value). Over amorphous materials of all sorts, they were 1% high and 2% for 50 bond lengths, and 1% high and 13% for 53 coordination numbers. No formation energy or thermal conductivity was compared.", "properties": {"density": {"bar": "met", "least_change_taken_as_resolved": "12%"}, "Young's modulus": {"bar": "missed, with an error in a change of 21% (23% among films), against a bar of 11% and 64% for predicting no change", "least_change_taken_as_resolved": "26%"}, "refractive index": {"bar": "missed, with an error in a change of 4.1% among films, against a bar of 3.5% and 19% for predicting no change", "least_change_taken_as_resolved": "7%"}, "dielectric constant κ": {"bar": "missed, with an error in a change of 37% (45% among films), against a bar of 15% and 90% for predicting no change", "least_change_taken_as_resolved": "57%"}, "Tauc gap": {"bar": "missed, with an error in a change of 23%, against a bar of 9% and 39% for predicting no change", "least_change_taken_as_resolved": "26%"}, "mean bond length": {"bar": "missed, with an error in a change of 2.7% among films, against a bar of 2% and 22% for predicting no change", "least_change_taken_as_resolved": "4%"}, "mean coordination number": {"bar": "missed, with an error in a change of 13% (15% among films), against a bar of 10% and 69% for predicting no change", "least_change_taken_as_resolved": "17%"}}}, "atoms_in_the_cell": {"B": 6, "O": 65, "Si": 21, "Zr": 7}, "density_g_per_cm3": 2.703, "youngs_modulus_gpa": 52.137, "mean_coordination": 4.118, "mean_bond_length_angstrom": 1.708, "formation_energy_ev_per_atom": -3.018, "bulk_modulus_gpa": 26.191, "shear_modulus_gpa": 22.315, "failures": [], "structure_from_the_learned_potential": {"cubic_cell_side_angstrom": 11.275, "positions_angstrom": {"B": [[2.584, 3.588, 3.669], [1.237, 10.025, 5.067], [1.656, 7.983, 0.523], [3.538, 4.554, 9.596], [2.11, 1.15, 10.94], [8.849, 8.475, 9.133]], "O": [[6.021, 9.73, 7.125], [2.8, 5.708, 9.808], [9.74, 0.719, 5.379], [7.107, 9.067, 0.279], [1.591, 8.723, 1.658], [5.373, 1.21, 8.334], [10.457, 5.99, 6.995], [2.95, 3.467, 9.064], [9.882, 8.198, 8.309], [1.101, 1.512, 10.059], [0.642, 3.809, 7.158], [0.701, 4.335, 10.607], [7.889, 8.44, 3.005], [2.318, 9.64, 5.852], [8.154, 6.723, 1.298], [5.566, 8.668, 9.447], [4.374, 8.543, 2.327], [0.249, 6.539, 9.391], [3.561, 8.809, 7.889], [1.513, 10.106, 3.741], [9.378, 3.578, 6.474], [8.677, 9.782, 9.534], [6.294, 2.461, 10.425], [0.049, 10.055, 5.68], [0.305, 3.356, 1.719], [5.739, 5.903, 2.779], [8.853, 9.345, 5.414], [9.926, 8.743, 1.169], [10.045, 10.293, 3.351], [9.851, 4.941, 0.726], [3.308, 3.703, 4.824], [4.787, 0.371, 5.861], [2.909, 1.478, 7.211], [6.526, 11.18, 10.276], [7.353, 4.758, 10.96], [2.447, 1.975, 0.699], [1.343, 6.632, 0.541], [7.95, 7.515, 9.576], [2.274, 4.659, 2.917], [0.485, 0.765, 1.821], [6.925, 7.45, 5.14], [7.328, 0.665, 6.377], [11.161, 4.718, 4.803], [1.962, 8.563, 10.586], [5.376, 3.835, 1.184], [4.308, 7.755, 5.001], [10.024, 2.556, 10.92], [7.728, 4.287, 2.241], [1.067, 7.844, 7.306], [0.125, 10.45, 10.807], [1.485, 10.143, 8.516], [10.179, 6.849, 2.999], [8.885, 0.061, 0.236], [5.725, 3.441, 3.823], [5.781, 6.952, 0.087], [5.34, 5.333, 5.55], [6.502, 10.047, 4.59], [5.495, 7.171, 7.306], [10.689, 1.358, 8.124], [2.135, 2.325, 3.324], [8.155, 1.383, 8.886], [1.654, 7.127, 3.992], [2.64, 11.166, 10.774], [4.861, 4.598, 9.942], [5.13, 2.918, 6.437]], "Si": [[7.569, 8.822, 4.599], [4.873, 3.856, 5.158], [11.045, 7.12, 7.968], [1.574, 10.085, 10.142], [2.075, 9.098, 7.406], [7.81, 10.384, 10.832], [10.701, 4.509, 6.346], [8.275, 5.119, 0.956], [4.509, 1.52, 6.989], [6.113, 4.336, 2.543], [6.598, 7.934, 10.403], [6.207, 10.881, 5.982], [9.938, 10.483, 4.931], [5.15, 8.625, 7.907], [10.844, 3.735, 0.317], [9.184, 7.727, 2.131], [5.48, 6.911, 5.707], [1.36, 2.095, 1.927], [6.59, 1.265, 9.404], [5.934, 3.927, 10.927], [1.297, 5.821, 10.362]], "Zr": [[9.002, 1.681, 6.938], [2.961, 8.517, 3.73], [6.025, 7.633, 1.93], [10.194, 0.813, 10.057], [0.574, 5.693, 3.281], [1.493, 2.406, 8.205], [0.031, 10.115, 1.86]]}}, "structure_relaxed_by_dft": {"cubic_cell_side_angstrom": 11.275, "positions_angstrom": {"B": [[2.553, 3.577, 3.68], [1.217, 10.001, 5.072], [1.668, 7.98, 0.52], [3.525, 4.551, 9.59], [2.114, 1.142, 10.968], [8.882, 8.501, 9.136]], "O": [[6.071, 9.735, 7.125], [2.774, 5.707, 9.772], [9.769, 0.695, 5.432], [7.134, 9.068, 0.285], [1.59, 8.728, 1.652], [5.358, 1.172, 8.33], [10.475, 6.012, 6.997], [2.936, 3.439, 9.097], [9.917, 8.242, 8.304], [1.096, 1.5, 10.086], [0.651, 3.817, 7.183], [0.696, 4.331, 10.613], [7.899, 8.445, 3.002], [2.315, 9.638, 5.846], [8.153, 6.733, 1.29], [5.61, 8.673, 9.441], [4.37, 8.566, 2.297], [0.223, 6.547, 9.413], [3.602, 8.835, 7.876], [1.477, 10.112, 3.739], [9.398, 3.592, 6.47], [8.691, 9.813, 9.539], [6.267, 2.474, 10.398], [0.035, 9.992, 5.7], [0.277, 3.351, 1.714], [5.722, 5.92, 2.774], [8.841, 9.315, 5.438], [9.934, 8.754, 1.164], [10.029, 10.285, 3.38], [9.842, 4.95, 0.714], [3.28, 3.7, 4.831], [4.777, 0.34, 5.86], [2.892, 1.456, 7.218], [6.527, 11.191, 10.307], [7.356, 4.759, 10.939], [2.44, 1.969, 0.73], [1.347, 6.626, 0.543], [7.995, 7.532, 9.588], [2.267, 4.649, 2.908], [0.448, 0.767, 1.788], [6.915, 7.425, 5.105], [7.327, 0.686, 6.334], [11.206, 4.744, 4.81], [1.989, 8.554, 10.581], [5.368, 3.855, 1.164], [4.31, 7.77, 4.995], [10.011, 2.557, 10.902], [7.711, 4.304, 2.23], [1.112, 7.832, 7.337], [0.142, 10.426, 10.804], [1.518, 10.154, 8.512], [10.18, 6.863, 3.004], [8.906, 0.061, 0.258], [5.693, 3.451, 3.811], [5.807, 6.949, 0.088], [5.308, 5.325, 5.554], [6.502, 10.033, 4.58], [5.518, 7.178, 7.294], [10.677, 1.341, 8.143], [2.075, 2.315, 3.348], [8.131, 1.375, 8.874], [1.669, 7.158, 3.972], [2.653, 11.162, 10.787], [4.851, 4.624, 9.929], [5.109, 2.894, 6.428]], "Si": [[7.567, 8.804, 4.598], [4.848, 3.846, 5.157], [11.06, 7.139, 7.977], [1.595, 10.077, 10.141], [2.108, 9.098, 7.407], [7.818, 10.398, 10.847], [10.724, 4.529, 6.351], [8.265, 5.129, 0.944], [4.493, 1.495, 6.986], [6.093, 4.351, 2.533], [6.63, 7.931, 10.406], [6.217, 10.88, 5.97], [9.928, 10.456, 4.967], [5.189, 8.633, 7.902], [10.825, 3.734, 0.309], [9.184, 7.733, 2.126], [5.471, 6.902, 5.696], [1.329, 2.094, 1.935], [6.571, 1.26, 9.404], [5.925, 3.943, 10.907], [1.285, 5.817, 10.36]], "Zr": [[8.997, 1.697, 6.946], [2.978, 8.55, 3.714], [6.029, 7.65, 1.928], [10.213, 0.793, 10.076], [0.589, 5.716, 3.266], [1.482, 2.389, 8.22], [0.027, 10.112, 1.894]]}}, "run_times": ["melt and quench on the learned potential PET-MAD-S 1.6 (with VASP's single points, to correct its pressure), 6 runs (97 to 102 atoms): 5,915 to 14,819 s each on 4 vCPUs (AMD EPYC).", "r²SCAN+rVV10 relaxation in VASP, 6 runs (97 to 102 atoms): 257 to 699 s each on 16 vCPUs (AMD EPYC, Intel Xeon).", "r²SCAN response to a field in VASP, 4 runs (97 to 102 atoms): 1,469 to 2,194 s each on 16 vCPUs (AMD EPYC, Intel Xeon).", "r²SCAN response to a field in VASP (again, by damped steps, as the Born charges had missed their sum rule) (102 atoms): 3,092 s on 16 vCPUs (AMD EPYC).", "r²SCAN+rVV10 force constants in VASP, 4 runs (97 to 102 atoms): 528 to 937 s each on 16 vCPUs (AMD EPYC).", "r²SCAN+rVV10 elastic constants in VASP, 6 runs (97 to 102 atoms): 743 to 1,724 s each on 16 vCPUs (AMD EPYC, Intel Xeon).", "HSE06 levels in VASP, 4 runs (97 to 102 atoms): 158 to 218 s each on 16 vCPUs (AMD EPYC, Intel Xeon).", "r²SCAN optical spectrum in VASP, 4 runs (97 to 102 atoms): 356 to 875 s each on 16 vCPUs (AMD EPYC, Intel Xeon)."]}